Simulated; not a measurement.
{"material": "amorphous SiO₂/largely crystalline HfO₂ with an oxide layer of 75% Sn and 25% Sr", "family": "dipole layers between amorphous silica and largely crystalline hafnia", "design": {"dopant": "Sr", "codopant": "Sn", "share": 75}, "added_cations_1e14_per_cm2": {"Sn": 5.44, "Sr": 1.81}, "method": "Learned potentials made this structure. NEP89 quenched the two films, and PET-MAD relaxed them, and then, with every mass set to 25 u, melted the middle of the stack at 5000 K, held it at 3200 K for 4.5 ps, cooled it to 1400 K in 9 ps and then to 100 K, and relaxed it. r²SCAN at 500 eV (PAW, Γ point, dipole correction) then relaxed it for up to 12 steps, towards 0.12 eV/Å. Atoms tagged 0 stayed where the potentials put them, and those tagged 2 moved as one body. The undoped stacks' and crystalline oxides' values were calculated beforehand in the DFT code, with the same PAW files. A threshold shift is the vacuum step of a blank, which is the same stack with a layer of HfO₂, less this stack's.", "check_against_measurements": "This method missed its check: for six elements, differences between mean shifts were 0.32 V off, where 0.25 was allowed and predicting no change gives 0.44. That supports a large change's direction, and not its size. The other quantities are unchecked. No measured shift was compared for Sn. Measured with Sr alone, in other stacks: the most negative of five caps of unknown dose (Kirsch et al., Applied Physics Letters, 2008), whose shifts were 0.25 to 0.6 V in size (Sivasubramani et al., VLSI Symposium 2007).", "limits": "There is no silicon channel, gate metal or fixed charge, and the layer was put at the interface by hand. The potentials have no explicit long-range electrostatics. PET-MAD's energies favour large dipoles more than r²SCAN's do, so it probably exaggerates differences between layers. The slab's free faces can set its gap. The melt's height is fixed by an assumed volume for each oxide, which the added thickness mostly repeats.", "note": "This is one small glass. Its step scatters from glass to glass by 0.6 to 1.2 V, depending on the layer, so only the mean of many is a prediction. A state's shares are as the DFT code divides it among the atoms, and another division would give other shares.", "zero_of_the_shifts": "The blank only adds HfO₂ to HfO₂, which should shift nothing, yet its vacuum step lies 0.26 ± 0.05 V from that of the stack with no layer, for an unknown cause. So the zero of these shifts is unsure by about that much, and those from the blank were mostly more negative than the measured ones.", "threshold_shift_of_all_cells_V": {"mean": -0.288, "standard_error": 0.073, "cells": 123, "mean_from_the_stack_with_no_layer": -0.022}, "r2SCAN": {"vacuum_step_hafnia_less_silica_eV": -0.616, "slab_gap_eV": 2.931, "highest_filled_state_shares": {"O": 0.96, "Si": 0.0, "Hf": 0.04, "Sn": 0.0, "Sr": 0.0}, "lowest_empty_state_shares": {"O": 0.61, "Si": 0.02, "Hf": 0.05, "Sn": 0.31, "Sr": 0.01}, "threshold_shift_V": -1.028, "largest_force_left_eV_per_angstrom": 0.097, "dopants": {"Sn": {"effective_coordination_number": 4.61, "oxygen_bond_angstrom": 2.013, "share_of_its_oxygens_on_Si": 0.27, "share_of_its_oxygens_on_Hf": 0.59}, "Sr": {"effective_coordination_number": 5.21, "oxygen_bond_angstrom": 2.521, "share_of_its_oxygens_on_Si": 0.56, "share_of_its_oxygens_on_Hf": 0.33}}, "Si_O_Si_bridges": 43, "oxygens_on_one_Si": 10, "O_O_bonds": 0}, "structure_from_the_learned_potentials": {"cell_angstrom": [10.5, 10.5, 29.0], "elements": "O O O O O O Si Si Si O O O Si O Si Si Si Si O O O O O Si O O O Si O O Si O O O Si O O O Si O O Si O O O O O Si Si O Si O O O O O Si O O Si O Si O Si Si Si O O Si O O O O Hf Hf O Hf Hf O O Hf O O O Hf O O O O O O O Hf O Hf O O O O O Hf Hf O O O Hf Hf Hf O Hf O Hf O O O Hf O Hf O O O O O Hf O O O O O Hf O O Hf O Hf O O O Hf O O Hf Hf O Sn Sn O O O Sn O Sr Sr O Sn O O Sn O O O Sn O O O O", "tags": "1100110000001101000110000111010110110110110000010000101110000101010101111222211212222121212221212122212221121111211212122121111222121111111122121111111111111111111111", "positions_angstrom": [[10.305, 5.737, 12.362], [3.531, 5.463, 10.569], [2.245, 6.961, 5.814], [9.739, 0.756, 5.028], [1.039, 1.276, 10.992], [7.03, 10.126, 9.97], [4.377, 3.445, 6.596], [8.325, 4.834, 6.376], [2.793, 5.748, 6.743], [3.972, 4.904, 5.964], [1.731, 2.239, 8.666], [9.006, 8.667, 5.355], [8.101, 0.604, 10.652], [5.24, 9.181, 12.379], [6.05, 4.673, 8.604], [5.34, 9.911, 13.868], [5.438, 9.182, 6.432], [8.047, 7.608, 6.153], [8.058, 1.578, 6.799], [2.991, 2.979, 10.874], [4.017, 7.957, 10.289], [2.16, 9.079, 7.565], [0.265, 2.458, 6.604], [9.608, 6.411, 8.387], [4.755, 3.789, 8.156], [7.021, 3.795, 9.533], [4.607, 6.762, 16.534], [10.401, 0.265, 10.468], [3.973, 8.956, 5.757], [8.366, 4.213, 11.685], [6.451, 1.424, 6.676], [7.3, 1.831, 11.346], [3.594, 4.504, 12.974], [10.213, 9.863, 7.235], [9.8, 4.915, 11.115], [0.41, 3.817, 10.54], [1.187, 9.284, 5.157], [5.637, 6.086, 9.249], [3.942, 4.15, 11.438], [9.506, 5.06, 7.489], [9.416, 5.941, 9.907], [6.045, 6.563, 15.774], [5.422, 9.258, 8.075], [1.712, 4.614, 7.214], [3.032, 2.526, 6.482], [6.487, 8.022, 6.026], [5.645, 2.652, 5.964], [4.1, 6.569, 9.497], [9.346, 2.083, 5.938], [3.34, 6.514, 8.055], [2.411, 8.58, 6.029], [6.914, 4.845, 7.223], [9.269, 1.111, 9.591], [8.411, 7.38, 7.762], [0.553, 9.515, 9.687], [0.694, 0.602, 14.097], [1.52, 2.638, 10.251], [0.404, 7.352, 8.158], [8.251, 6.157, 5.439], [1.647, 2.975, 7.237], [6.047, 0.08, 5.872], [4.076, 9.298, 11.231], [5.942, 1.275, 8.209], [7.079, 3.404, 11.082], [10.173, 9.781, 5.614], [5.683, 10.45, 9.123], [8.738, 3.546, 5.454], [4.464, 0.012, 10.192], [0.667, 8.96, 8.179], [5.563, 3.792, 11.635], [2.634, 9.442, 11.955], [9.239, 10.316, 11.568], [4.006, 6.644, 19.332], [2.069, 4.459, 22.44], [9.066, 4.453, 22.446], [0.318, 0.318, 22.148], [0.323, 7.043, 23.541], [5.617, 0.324, 18.517], [7.117, 9.204, 17.817], [7.321, 5.568, 22.161], [3.444, 1.789, 16.698], [7.321, 0.319, 22.155], [5.572, 5.899, 23.972], [0.302, 3.039, 21.957], [3.819, 1.79, 23.541], [9.038, 9.655, 20.325], [2.068, 0.65, 23.958], [5.651, 1.675, 20.076], [5.566, 3.087, 23.926], [0.016, 4.474, 18.23], [2.078, 8.343, 23.904], [3.837, 8.292, 21.953], [0.314, 1.791, 23.54], [6.964, 6.457, 19.306], [3.828, 7.045, 23.541], [3.702, 1.189, 18.605], [9.073, 8.34, 23.918], [2.174, 4.171, 20.355], [2.074, 5.903, 23.964], [2.061, 3.089, 23.907], [5.573, 9.704, 22.437], [8.516, 5.454, 18.248], [9.069, 0.645, 23.966], [3.822, 0.319, 22.146], [5.578, 8.341, 23.916], [7.531, 2.577, 19.874], [3.351, 8.408, 16.334], [5.572, 4.454, 22.449], [6.734, 5.595, 16.911], [3.78, 2.81, 19.859], [1.55, 1.749, 19.746], [5.258, 5.353, 18.567], [5.564, 0.644, 23.964], [6.623, 3.062, 14.78], [9.274, 7.381, 18.885], [7.317, 1.791, 23.548], [0.219, 10.014, 17.883], [9.068, 9.704, 22.439], [7.412, 1.244, 18.312], [9.076, 5.897, 23.97], [3.827, 3.04, 21.96], [1.84, 7.638, 17.441], [3.825, 5.567, 22.156], [7.431, 2.371, 16.513], [8.707, 0.831, 16.019], [5.427, 4.25, 20.272], [2.206, 8.336, 14.601], [9.06, 3.088, 23.924], [7.315, 3.038, 21.963], [2.071, 9.708, 22.433], [1.183, 2.185, 16.695], [0.319, 5.565, 22.155], [3.715, 8.479, 19.782], [9.491, 6.218, 16.611], [0.311, 0.159, 19.769], [8.943, 4.331, 20.25], [4.214, 9.248, 17.995], [4.826, 8.933, 15.041], [0.365, 3.37, 19.891], [4.046, 3.748, 18.084], [0.317, 8.29, 21.955], [7.325, 7.044, 23.548], [7.599, 8.358, 19.66], [7.327, 8.289, 21.958], [2.403, 10.184, 13.823], [10.429, 7.87, 17.296], [3.522, 3.277, 15.43], [9.473, 1.79, 19.842], [5.63, 9.322, 20.176], [0.258, 0.417, 16.032], [0.837, 5.06, 14.832], [1.92, 6.361, 13.232], [8.747, 5.448, 14.32], [5.816, 5.728, 14.384], [7.752, 9.468, 15.845], [5.443, 1.312, 16.66], [7.311, 3.714, 18.232], [4.957, 3.93, 14.338], [2.013, 9.511, 20.281], [7.211, 7.607, 15.339], [9.744, 8.973, 15.733], [0.411, 4.011, 16.338], [6.856, 10.315, 14.27], [8.992, 3.566, 16.044], [2.535, 0.024, 16.035], [4.205, 0.62, 13.791]]}, "structure_after_r2SCAN": {"cell_angstrom": [10.5, 10.5, 29.0], "elements": "O O O O O O Si Si Si O O O Si O Si Si Si Si O O O O O Si O O O Si O O Si O O O Si O O O Si O O Si O O O O O Si Si O Si O O O O O Si O O Si O Si O Si Si Si O O Si O O O O Hf Hf O Hf Hf O O Hf O O O Hf O O O O O O O Hf O Hf O O O O O Hf Hf O O O Hf Hf Hf O Hf O Hf O O O Hf O Hf O O O O O Hf O O O O O Hf O O Hf O Hf O O O Hf O O Hf Hf O Sn Sn O O O Sn O Sr Sr O Sn O O Sn O O O Sn O O O O", "tags": "1100110000001101000110000111010110110110110000010000101110000101010101111222211212222121212221212122212221121111211212122121111222121111111122121111111111111111111111", "positions_angstrom": [[10.27, 5.758, 12.346], [3.542, 5.443, 10.552], [2.245, 6.961, 5.814], [9.739, 0.756, 5.028], [1.033, 1.282, 10.991], [7.036, 10.115, 9.948], [4.377, 3.445, 6.596], [8.325, 4.834, 6.376], [2.793, 5.748, 6.743], [3.972, 4.904, 5.964], [1.731, 2.239, 8.666], [9.006, 8.667, 5.355], [8.102, 0.593, 10.636], [5.279, 9.177, 12.337], [6.05, 4.673, 8.604], [5.352, 9.864, 13.848], [5.438, 9.182, 6.432], [8.047, 7.608, 6.153], [8.058, 1.578, 6.799], [2.987, 2.972, 10.872], [4.019, 7.949, 10.278], [2.16, 9.079, 7.565], [0.265, 2.458, 6.604], [9.608, 6.411, 8.387], [4.755, 3.789, 8.156], [7.026, 3.784, 9.515], [4.648, 6.707, 16.532], [10.401, 0.269, 10.464], [3.973, 8.956, 5.757], [8.37, 4.188, 11.66], [6.451, 1.424, 6.676], [7.293, 1.815, 11.323], [3.607, 4.492, 12.961], [10.213, 9.863, 7.235], [9.795, 4.912, 11.107], [0.416, 3.827, 10.53], [1.187, 9.284, 5.157], [5.645, 6.087, 9.245], [3.949, 4.135, 11.431], [9.506, 5.06, 7.489], [9.405, 5.935, 9.898], [6.072, 6.52, 15.75], [5.422, 9.258, 8.075], [1.712, 4.614, 7.214], [3.032, 2.526, 6.482], [6.487, 8.022, 6.026], [5.645, 2.652, 5.964], [4.105, 6.562, 9.495], [9.346, 2.083, 5.938], [3.34, 6.514, 8.055], [2.411, 8.58, 6.029], [6.914, 4.845, 7.223], [9.271, 1.113, 9.581], [8.411, 7.38, 7.762], [0.558, 9.522, 9.682], [0.715, 0.495, 14.08], [1.518, 2.641, 10.25], [0.404, 7.352, 8.158], [8.251, 6.157, 5.439], [1.647, 2.975, 7.237], [6.047, 0.08, 5.872], [4.089, 9.288, 11.223], [5.942, 1.275, 8.209], [7.079, 3.387, 11.062], [10.173, 9.781, 5.614], [5.681, 10.449, 9.121], [8.738, 3.546, 5.454], [4.459, 0.008, 10.181], [0.667, 8.96, 8.179], [5.564, 3.77, 11.602], [2.659, 9.414, 11.964], [9.236, 10.309, 11.548], [4.054, 6.576, 19.294], [2.098, 4.385, 22.393], [9.095, 4.379, 22.399], [0.346, 0.244, 22.102], [0.351, 6.969, 23.495], [5.641, 0.262, 18.496], [7.12, 9.142, 17.791], [7.349, 5.494, 22.115], [3.486, 1.731, 16.669], [7.349, 0.245, 22.108], [5.6, 5.825, 23.926], [0.33, 2.966, 21.911], [3.847, 1.716, 23.494], [9.064, 9.567, 20.275], [2.096, 0.576, 23.912], [5.684, 1.61, 20.042], [5.595, 3.013, 23.879], [0.046, 4.376, 18.17], [2.106, 8.269, 23.858], [3.865, 8.218, 21.906], [0.342, 1.717, 23.494], [7.004, 6.37, 19.271], [3.856, 6.971, 23.494], [3.732, 1.129, 18.566], [9.102, 8.266, 23.872], [2.2, 4.1, 20.302], [2.102, 5.829, 23.918], [2.09, 3.016, 23.861], [5.601, 9.631, 22.39], [8.55, 5.374, 18.202], [9.098, 0.571, 23.919], [3.851, 0.245, 22.1], [5.606, 8.267, 23.869], [7.562, 2.509, 19.834], [3.369, 8.337, 16.335], [5.601, 4.38, 22.402], [6.789, 5.541, 16.851], [3.81, 2.75, 19.818], [1.57, 1.677, 19.669], [5.303, 5.284, 18.528], [5.593, 0.57, 23.917], [6.607, 3.026, 14.755], [9.282, 7.314, 18.823], [7.345, 1.717, 23.501], [0.251, 9.93, 17.847], [9.097, 9.63, 22.392], [7.441, 1.186, 18.265], [9.104, 5.823, 23.923], [3.855, 2.966, 21.913], [1.874, 7.571, 17.447], [3.853, 5.493, 22.11], [7.442, 2.316, 16.478], [8.731, 0.776, 15.986], [5.442, 4.188, 20.23], [2.175, 8.252, 14.619], [9.089, 3.014, 23.877], [7.343, 2.964, 21.916], [2.099, 9.635, 22.386], [1.187, 2.11, 16.632], [0.348, 5.492, 22.109], [3.736, 8.401, 19.751], [9.567, 6.146, 16.572], [0.337, 0.084, 19.736], [8.965, 4.26, 20.184], [4.238, 9.184, 17.97], [4.792, 8.838, 14.957], [0.398, 3.291, 19.845], [4.091, 3.676, 18.033], [0.345, 8.216, 21.909], [7.354, 6.971, 23.501], [7.617, 8.274, 19.639], [7.355, 8.215, 21.911], [2.436, 10.094, 13.856], [10.466, 7.808, 17.267], [3.502, 3.253, 15.415], [9.497, 1.715, 19.811], [5.657, 9.252, 20.136], [0.265, 0.352, 16.007], [0.83, 4.942, 14.743], [1.896, 6.325, 13.209], [8.745, 5.43, 14.307], [5.81, 5.694, 14.361], [7.773, 9.412, 15.848], [5.462, 1.232, 16.617], [7.298, 3.655, 18.19], [4.944, 3.91, 14.348], [2.037, 9.447, 20.238], [7.229, 7.566, 15.302], [9.755, 8.901, 15.708], [0.418, 3.939, 16.279], [6.862, 10.251, 14.279], [8.987, 3.526, 16.009], [2.578, -0.052, 16.028], [4.22, 0.573, 13.786]]}, "run_times": ["melt and quench of 2 cells with the learned potential PET-MAD, 64 runs (166 atoms): 2,169 to 5,450 s each on 4 vCPUs (AMD EPYC, Intel Xeon).", "r²SCAN relaxation, 127 runs (166 atoms): 110 to 1,096 s each on 16 vCPUs (AMD EPYC, Intel Xeon).", "HSE06 single point, 4 runs (166 atoms): 696 to 1,161 s each on 16 vCPUs (Intel Xeon)."]}